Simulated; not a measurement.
{"formula": "Co2TiSn", "space_group": "Fm-3m", "property": "magnetocrystalline anisotropy and orbital moments", "method": {"name": "r²SCAN with spin–orbit coupling, by second variation with a local stand-in for r²SCAN's exchange–correlation kernel in the spins' response", "program": "dft", "known_error": "We haven't tested its orbital moments against measurements."}, "notes": ["Orbital moments are means over a site's atoms, within atomic spheres, in second variation, and positive where parallel to the atom's spin.", "The finest k-mesh has 729 points, with 44 empty bands and a smearing of 0.1 eV.", "The remaining notes are on the crystal's structure and ground state.", "r²SCAN can give a metal moments that are too large, or that the real one lacks, and can choose the wrong order."], "structure": {"cell": {"a": 6.056}, "sites": [["Co", "8c", 0.25, 0.25, 0.25], ["Ti", "4a", 0, 0, 0], ["Sn", "4b", 0.5, 0.5, 0.5]], "relaxed_in": "r²SCAN", "starting_structure": "a measured one from the Crystallography Open Database"}, "values": {"anisotropy_constant_MJ_per_m3": null, "spin_magnetisation_T": 0.42, "orbital_moments_μB": {"spins along a": {"Co": 0.035, "Ti": -0.009}}}, "measured": ["Measured: saturation moment per atom 0.49 μB.", "Measured: saturation moment per atom 0.48 μB."], "ground_state": {"method": "r²SCAN", "program": "dft", "energy_above_hull_meV_per_atom": 0, "magnetic_order": "ferromagnetic"}, "notes_on_the_results": {"notes": ["Spin–orbit coupling is added to the collinear state by second variation. In r²SCAN the spin moments within atomic spheres are Co 1.26, Ti −0.24 μB.", "The crystal and its order are cubic, so to second order in the coupling no direction is favoured. The fourth-order constant that is left isn't calculated. In a metal it is usually some hundredths of a MJ/m³, but can be much more where an atom has a large orbital moment."]}, "run_times": {"this_property": ["r²SCAN single point with force-theorem magnetic anisotropy (4 atoms, 9×9×9 k-mesh, spin-polarised): 22 s on 4 vCPUs (Intel Xeon)."]}}